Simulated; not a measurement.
{"formula": "PdBe4Al", "space_group": "F-43m", "property": "optical response and colour of a metal", "method": {"name": "r²SCAN", "program": "dft", "known_error": "In our tests on 21 metals, its reflectance near 633 nm missed the measured one by 4 percentage points in the median, but by 19 to 28 in copper, TiN and AuAl₂, and in an earlier test by 38 in VN."}, "notes": ["The spectrum is that of independent particles, without local fields or spin–orbit coupling. The free electrons' damping isn't calculated, but taken as 0.1 eV. The transitions between bands are smeared by 0.1 eV, and their lifetimes, which would smooth peaks and dips, are left out.", "A reflectance is a flat surface's at normal incidence, and the colour is that of its mirror reflection in daylight. They and ε are means over polarisations. The film is free-standing and has that mean ε, and the sunlight is AM1.5G. The sphere is far smaller than the wavelength, and a value for a range is a mean over photon energy.", "The lowest plasmon is taken as the first energy at which ε₁ rises through zero with an ε₂ under 2, or under 5 if that zero is sharp. The strongest peak of energy loss can lie far higher. Over 8 eV ε₁ often grazes zero, so the plasmon can be many eV wide, and another zero could have counted. Its energy hasn't been tested against measurement."], "values": {"unscreened_plasma_energy_of_free_electrons_eV": 5.5, "lowest_plasmon_eV": 19.57, "interband_onset_eV": 0.98, "reflectance_percent": {"450 nm": 45, "550 nm": 42, "633 nm": 38, "650 nm": 37}, "permittivity_at_633_nm": {"ε1": 11, "ε2": 9.7}, "interband_ε2": {"0.5 eV": 0.0, "0.75 eV": 0.0, "1 eV": 1.3, "1.25 eV": 6.7, "1.5 eV": 7.4, "2 eV": 9.8, "3 eV": 17, "5 eV": 10}, "colour_CIELAB": {"L*": 70, "a*": -2, "b*": -4, "C*": 5}, "sunlight_absorbed_by_an_opaque_piece_percent": 53, "daylight_through_a_10_nm_film_percent": 32, "absorption_of_a_small_sphere_in_water_um2_per_um3": {"400 to 700 nm": 8.6, "700 to 1350 nm": 11}, "mean_interband_ε2_from_800_to_2500_nm": 3.1}, "structure": {"cell": {"a": 6.188}, "sites": [["Pd", "4a", 0, 0, 0], ["Be", "16e", 0.6256, 0.6256, 0.6256], ["Al", "4c", 0.25, 0.25, 0.25]], "relaxed_in": "r²SCAN", "starting_structure": "a calculated one from the Open Quantum Materials Database"}, "ground_state": {"method": "r²SCAN", "program": "dft", "energy_above_hull_meV_per_atom": 0, "magnetic_order": "none"}, "notes_on_the_results": {"notes": ["The mean ε₁ first rises through zero at 1.17 eV, but with an ε₂ of 7.8 that is too damped to count as a plasmon. The lowest zero that is sharp, or has little loss, is the plasmon at 19.57 eV.", "Up to 8 eV, the mean ε₂ of the transitions between bands has a local peak of 21 at 3.5 eV. It first reaches 1 at 0.98 eV. A clear window, in which it stays under 1 just above the plasmon, is looked for only where the plasmon lies under 5 eV.", "Between 0.5 and 5 eV, a small sphere of it in water absorbs with its most prominent peak at 1.06 eV, where its cross-section for each volume is 21 μm² per μm³ and ε is −4.1 + 5.4i. By 5 eV that cross-section has risen further, to 52. The sphere's plasmon needs ε₁ near −3.5 and a small ε₂."]}, "run_times": {"this_property": ["r²SCAN single point with independent-particle optics (6 atoms, 1,024 k-points, 41 bands, k·p interpolation between the k-points): 13 s on 4 vCPUs (AMD EPYC)."]}}